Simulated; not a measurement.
{"formula": "V2Te3", "space_group": "C2/m", "property": "effective masses", "method": {"name": "r²SCAN+rVV10 without spin–orbit coupling or phonons, as the bare bands' conductivity masses, averaged over each edge's carriers at 300 K", "program": "The DFT code and BoltzTraP2 26.3.1", "known_error": "We have no test on magnets or on bands as narrow as its electrons', whose masses depend strongly on the functional, and whose real carriers often hop as small polarons."}, "notes": ["A carrier's mass is the harmonic mean over directions.", "The distance to the next band is the least at one k-point, among the states within 0.1 eV of the edge.", "Spin–orbit coupling on its heavy atoms can change the masses markedly.", "The moments are held in their order, which a real crystal may have lost at 300 K. Another order, even of nearly the same energy, can halve or double a heavy mass.", "Coordinates of k are in the reciprocal axes of the conventional cell.", "The remaining notes are on the crystal's structure and ground state.", "Without a U, the gap in r²SCAN+rVV10 of a compound with moments on an open d shell can be several times too narrow.", "r²SCAN+rVV10 can choose the wrong magnetic order, or give one to a crystal that really has none."], "caution": "Some of these results are doubtful; see the notes after them.", "structure": {"cell": {"a": 14.426, "b": 3.519, "c": 12.244, "beta": 123.84}, "sites": [["V", "4i", 0.0769, 0, 0.1306], ["V", "4i", 0.2657, 0, 0.602], ["Te", "4i", 0.0756, 0, 0.3548], ["Te", "4i", 0.3029, 0, 0.2911], ["Te", "4i", 0.3973, 0, 0.0261]], "relaxed_in": "r²SCAN+rVV10", "starting_structure": "a calculated one from the Open Quantum Materials Database"}, "values": {"electron_mass_mₑ": 4.2, "electron_masses_by_direction_mₑ": {"along b": 2.0, "at 5° from the normal to the ab plane": 5.8, "at 5° from a": 17}, "electron_mass_within_layers_mₑ": 3.0, "electron_density_of_states_mass_mₑ": 8.7, "effective_density_of_conduction_states_at_300_K_per_cm3": 6.4e+20, "conduction_bottom_at": "near k = (0, 0.53, 0)", "distance_to_the_next_conduction_band_of_its_spin_eV": 0.11, "hole_mass_mₑ": 0.59, "hole_masses_by_direction_mₑ": {"along b": 0.22, "at 2° from a": 2.5, "at 2° from the normal to the ab plane": 16}, "hole_mass_within_layers_mₑ": 0.43, "hole_density_of_states_mass_mₑ": 1.5, "effective_density_of_valence_states_at_300_K_per_cm3": 4.4e+19, "valence_top_at": "zone-boundary point k = (0, 0, 0.5)", "distance_to_the_next_valence_band_of_its_spin_eV": 0.09}, "ground_state": {"method": "r²SCAN+rVV10", "program": "dft", "energy_above_hull_meV_per_atom": 145, "magnetic_order": "antiferromagnetic"}, "notes_on_the_results": {"notes": ["HSE06 puts the conduction bottom at zone-boundary point k = (0.5, 0.5, 0), so the electrons' masses may differ from these.", "The real crystal may be a metal, without these band edges.", "The remaining notes are on the crystal's structure and ground state.", "Another structure of this formula, one built by analogy in space group P-1, lies 140 meV per atom below the crystal."]}, "run_times": {"this_property": ["r²SCAN+rVV10 single point with band energies, 7 runs (10 atoms, 288 k-points, spin-polarised): from 28 s (bands at 64 k-points) to 80 s (bands at 320 k-points) on 16 vCPUs (AMD EPYC), summing to 6.5 min.", "BoltzTraP2, band interpolation and Boltzmann transport (10 atoms, 12 bands, 639 irreducible k-points): 42 s on 4 vCPUs (AMD EPYC).", "Together these used 1.8 vCPU-hours."]}}